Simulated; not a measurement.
{"formula": "Lu2NiMnO6", "space_group": "P2_1/c", "property": "lattice thermal conductivity", "of": {"temperature_K": 600}, "method": {"name": "the phonons' Boltzmann equation with three-phonon, four-phonon and isotope scattering but none by spins, and wave-like tunnelling between branches, on forces from r²SCAN+U", "program": "The DFT code, phono3py 4.13 and FourPhonon 1.3, with our own scripts for the force constants", "known_error": "In our test of r²SCAN near 300 K on 44 crystals that are bonded in three dimensions, it lay typically 13% above single crystals' measured values and 50% above polycrystals', and one in ten was off by a factor of 2. None of those was a metal or a magnet, or held hydrogen."}, "notes": ["The crystal is taken as perfectly ordered, and any mixing of its elements on one kind of site, as in a solid solution, would usually lower the conductivity, and greatly if their masses differ widely.", "The conductivity is a mean over directions, for the perfect lattice as it is at 0 K, whether or not that survives to this temperature.", "The force constants were fitted to the forces in 70 randomly displaced supercells, with Born charges found by perturbation theory with PBEsol+U, on the crystal as relaxed in that, with a U of 3.9 eV on Mn and 6.2 eV on Ni.", "The forces are those of the ferromagnetic state that was calculated, at 0 K. Heat that the spins carry is left out, and so is their scattering of phonons. That scattering would lower the lattice's part, above all where the spins are disordered. In our test at 300 K, MnF₂, MnO and MnTe, and NiO and Fe₂O₃ with a U, came out at 0.7 to 1.4 times their measured conductivities, but Cr₂O₃ at 3.4 times.", "The strongest bonds set the cubic forces' share, which says little of a loosely held atom.", "The carriers' medians are weighted by the heat that each mode carries, and that of the free path needn't be the product of the other two. These medians follow whichever modes still carry the heat, so more scattering can raise them.", "Branches are counted from the lowest at each wavevector.", "The phonons' mesh has 315 wavevectors, and a listed mode's share of the heat is that of all its equivalent wavevectors together. The modes nearest Γ also stand for the longer waves that the mesh misses, so their shares, and those of the lowest frequencies, depend on the mesh. The four-phonon rates are sampled at random, so the lifetime and share of a mode that is scattered mostly that way can be far off.", "Tunnelling between branches is in the conductivity, and is left out of the shares of the heat and of the medians.", "The heat capacity and the diffusivity too are the vibrations' alone.", "Wavevectors q are in the reciprocal axes of the conventional cell.", "The remaining notes are on the crystal's structure and ground state.", "In our tests on oxides, the gap in r²SCAN with a U missed measured ones by 0.5 eV on average, and was about as often too wide as too narrow.", "r²SCAN+U can choose the wrong magnetic order, or give one to a crystal that really has none."], "values": {"conductivity_W_per_m_K": 3.2, "conductivity_by_axis_W_per_m_K": {"a": 3.1, "b": 3.3, "c": 3.0}, "isotopically_pure_conductivity_W_per_m_K": 3.2, "conductivity_in_100_nm_grains_W_per_m_K": 2.5, "conductivity_by_axis_within_one_100_nm_grain_W_per_m_K": {"a": 2.5, "b": 2.6, "c": 2.4}, "frequency_below_which_heat_is_carried_in_100_nm_grains_cm-1": {"50%": 70, "90%": 279}, "percent_of_heat_by_the_lowest_three_branches_in_100_nm_grains": 66, "lattice_thermal_diffusivity_mm2_per_s": 0.86, "isochoric_heat_capacity_MJ_per_m3_K": 3.66, "heat_carriers": {"median_free_path_nm": 26, "median_speed_km_per_s": 2.8, "median_lifetime_ps": 8.1, "percent_of_heat_capacity_that_carries_half_the_heat": 0.37}, "frequency_below_which_heat_is_carried_cm-1": {"50%": 57, "90%": 229}, "percent_of_heat_by_frequency_cm-1": {"0 to 50": 32, "50 to 100": 46, "100 to 150": 6, "150 to 200": 3, "200 to 250": 5, "250 to 300": 3, "300 to 350": 1, "350 to 400": 1, "over 400": 5}, "percent_of_heat_by_branch": {"1": 24, "2": 23, "3": 27, "4": 3, "5": 1, "6": 1, "7 to 60": 21}, "modes_that_carry_the_most_heat": [{"branch": 3, "at": "q = (0, 1/7, 0)", "equivalent_wavevectors": 2, "frequency_cm-1": 53, "speed_km_per_s": 5.8, "lifetime_ps": 16, "percent_of_heat": 5.2}, {"branch": 3, "at": "q = (1/9, 0, −1/5)", "equivalent_wavevectors": 2, "frequency_cm-1": 47, "speed_km_per_s": 5.5, "lifetime_ps": 19, "percent_of_heat": 4.6}, {"branch": 3, "at": "q = (1/9, 0, 0)", "equivalent_wavevectors": 2, "frequency_cm-1": 50, "speed_km_per_s": 5.4, "lifetime_ps": 16, "percent_of_heat": 4.1}, {"branch": 3, "at": "q = (0, 1/7, 1/5)", "equivalent_wavevectors": 4, "frequency_cm-1": 75, "speed_km_per_s": 5.0, "lifetime_ps": 8.4, "percent_of_heat": 3.2}, {"branch": 1, "at": "q = (1/9, 1/7, 0)", "equivalent_wavevectors": 4, "frequency_cm-1": 38, "speed_km_per_s": 2.9, "lifetime_ps": 21, "percent_of_heat": 2.6}, {"branch": 3, "at": "q = (1/9, 1/7, −1/5)", "equivalent_wavevectors": 4, "frequency_cm-1": 72, "speed_km_per_s": 5.4, "lifetime_ps": 5.5, "percent_of_heat": 2.4}, {"branch": 2, "at": "q = (0, 1/7, 0)", "equivalent_wavevectors": 2, "frequency_cm-1": 32, "speed_km_per_s": 3.5, "lifetime_ps": 20, "percent_of_heat": 2.4}, {"branch": 1, "at": "q = (1/9, 1/7, −1/5)", "equivalent_wavevectors": 4, "frequency_cm-1": 35, "speed_km_per_s": 2.8, "lifetime_ps": 21, "percent_of_heat": 2.4}], "heat_capacity_weighted_anharmonic_linewidth_percent_of_frequency": 3.9, "cubic_forces_at_classical_thermal_displacements_percent_of_harmonic": 20, "four_phonon_percent_of_heat_carrying_phonons_scattering": 15, "tunnelling_percent_of_conductivity": 17}, "structure": {"cell": {"a": 5.146, "b": 5.508, "c": 8.991, "beta": 124.28}, "sites": [["Lu", "4e", 0.2266, 0.075, 0.7485], ["Ni", "2a", 0, 0, 0], ["Mn", "2d", 0.5, 0, 0.5], ["O", "4e", 0.1429, 0.1843, 0.4443], ["O", "4e", 0.26, 0.7053, 0.4381], ["O", "4e", 0.3763, 0.0422, 0.2585]], "relaxed_in": "r²SCAN+U (U = 2.4 eV on Ni and 1.7 eV on Mn)", "starting_structure": "a calculated one from the Open Quantum Materials Database"}, "ground_state": {"method": "r²SCAN+U", "program": "dft", "energy_above_hull_meV_per_atom": 0, "magnetic_order": "ferromagnetic"}, "notes_on_the_results": {"notes": ["The conductivity would be 16% higher without four-phonon scattering, and unchanged in the relaxation-time approximation.", "Our own correction for the longest sound waves, which phono3py's mesh samples poorly, gives 16% of the conductivity.", "The grains' walls are taken to scatter every phonon. The conductivity in grains includes 0.55 W/(m K) of tunnelling, which was calculated again with the walls' scattering added to the modes' widths. The values by axis within one grain include tunnelling.", "Tunnelling isn't calculated again for the mean values without four-phonon scattering and with one isotope of each element, but is held at 0.55 W/(m K).", "By the fitted force constants, the lowest optical mode at Γ is 78 cm⁻¹, with 83% of its kinetic energy on Lu and 10% on O; and the lowest mode of the waves that double the cell, at q = (0, 0, 1/2), is 62 cm⁻¹, moving the atoms mostly along a, with 71% of its kinetic energy on Lu and 14% on O. A mode can be low because its atoms are heavy, so these shares needn't show which atom is held most loosely.", "A separate calculation of its harmonic spectrum, by frozen waves, found no imaginary mode at its own wavevectors."]}, "run_times": {"this_property": ["Drawing of randomly displaced supercells: 2 s on 4 vCPUs (AMD EPYC).", "r²SCAN+U single point, 31 runs (spin-polarised): from 47 s (60 atoms, 2×2×2 k-mesh) to 11 min (100 atoms, 4 k-points) on 4 vCPUs, summing to 78 min.", "r²SCAN+U single point, 39 runs (spin-polarised): from 27 s (60 atoms, 6 k-points) to 2.1 min (100 atoms, 6 k-points) on 16 vCPUs, summing to 35 min.", "r²SCAN+U single point, 4 runs (spin-polarised): from 4 s (80 atoms, 2×2×2 k-mesh) to 5 s (100 atoms, 6 k-points) on one H100 GPU, summing to 18 s.", "PBEsol+U single point, 2 runs (20 atoms, spin-polarised): 21 s (54 k-points) and 60 s (200 k-points) on 4 vCPUs (Intel Xeon).", "PBEsol+U relaxation (20 atoms, 54 k-points, spin-polarised, 5 steps): 36 s on 4 vCPUs (Intel Xeon 6975P-C).", "PBEsol+U single point with band energies, 2 runs (20 atoms, 200 k-points, spin-polarised): 29 s (bands at 47 k-points) and 34 s (bands at 105 k-points) on 16 vCPUs (AMD EPYC).", "PBEsol+U single point with band energies (20 atoms, 200 k-points, bands at 30 k-points, spin-polarised): 54 s on 4 vCPUs (Intel Xeon 6975P-C).", "PBEsol+U DFPT permittivity and Born charges with their ground state (20 atoms, 72 k-points, 384-point k-mesh for the field's response in a reduced basis, spin-polarised): 7.5 min on 16 vCPUs (AMD EPYC).", "phono3py and FourPhonon, phonon Boltzmann transport with three-phonon scattering and randomly sampled four-phonon processes, after a fit of force constants to given forces (20 atoms, 315 three-phonon q-points): 5.5 min on 16 vCPUs (Intel Xeon).", "Together these used 18 vCPU-hours and 18 s of an H100."]}}